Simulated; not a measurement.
{"formula": "C12H9Cl3INO", "space_group": "P-1", "property": "electric field gradients and quadrupole couplings", "method": {"name": "r²SCAN+rVV10", "program": "dft", "known_error": "In our tests on 74 crystals, 83 quadrupole couplings of various elements lay typically 10% from the measured ones, and within 25% four times in five, though small ones can be far off."}, "notes": ["The gradients are for atoms at rest. Vzz is the tensor's principal value of largest size. A coupling is the size of eQVzz/h, for the isotope's tabulated quadrupole moment Q (Stone, IAEA, INDC(NDS)-0833, 2021). A site's number counts its element's sites in the structure's order.", "Spin–orbit coupling is left out, which can move the gradients at and beside I. In our tests it moved some heavy elements' by next to nothing, and Bi's in Bi₂Se₃ by over half.", "Our tests had no ²H, and no ¹⁴N in a molecule. Where water or a CH₃, NH₃ or NH₄ group turns, a measured coupling is an average, and can be far smaller.", "The remaining notes are on the crystal's structure and ground state.", "In a crystal of molecules, the gap in r²SCAN+rVV10 was typically 35 to 45% narrower than by G₀W₀ in our tests."], "caution": "Some of these results are doubtful; see the notes after them.", "values": {"sites": {"C1": {"Vzz_1e21_V_per_m2": -2.94, "asymmetry": 0.49}, "C2": {"Vzz_1e21_V_per_m2": 2.66, "asymmetry": 0.14}, "C3": {"Vzz_1e21_V_per_m2": 2.05, "asymmetry": 0.15}, "C4": {"Vzz_1e21_V_per_m2": 2.28, "asymmetry": 0.14}, "C5": {"Vzz_1e21_V_per_m2": 1.42, "asymmetry": 0.4}, "C6": {"Vzz_1e21_V_per_m2": -3.33, "asymmetry": 0.12}, "C7": {"Vzz_1e21_V_per_m2": -2.88, "asymmetry": 0.79}, "C8": {"Vzz_1e21_V_per_m2": 2.7, "asymmetry": 0.17}, "C9": {"Vzz_1e21_V_per_m2": -3.01, "asymmetry": 0.93}, "C10": {"Vzz_1e21_V_per_m2": 1.57, "asymmetry": 0.37}, "C11": {"Vzz_1e21_V_per_m2": 3.14, "asymmetry": 0.27}, "C12": {"Vzz_1e21_V_per_m2": -2.93, "asymmetry": 0.85}, "H1": {"Vzz_1e21_V_per_m2": 2.46, "asymmetry": 0.19, "isotope": "2H", "quadrupole_coupling_size_MHz": 0.17, "highest_NQR_line_MHz": 0.136}, "H2": {"Vzz_1e21_V_per_m2": 2.89, "asymmetry": 0.07, "isotope": "2H", "quadrupole_coupling_size_MHz": 0.2, "highest_NQR_line_MHz": 0.153}, "H3": {"Vzz_1e21_V_per_m2": 2.87, "asymmetry": 0.1, "isotope": "2H", "quadrupole_coupling_size_MHz": 0.198, "highest_NQR_line_MHz": 0.154}, "H4": {"Vzz_1e21_V_per_m2": 2.82, "asymmetry": 0.08, "isotope": "2H", "quadrupole_coupling_size_MHz": 0.195, "highest_NQR_line_MHz": 0.15}, "H5": {"Vzz_1e21_V_per_m2": 2.84, "asymmetry": 0.08, "isotope": "2H", "quadrupole_coupling_size_MHz": 0.196, "highest_NQR_line_MHz": 0.151}, "H6": {"Vzz_1e21_V_per_m2": 3.37, "asymmetry": 0.15, "isotope": "2H", "quadrupole_coupling_size_MHz": 0.233, "highest_NQR_line_MHz": 0.183}, "H7": {"Vzz_1e21_V_per_m2": 2.84, "asymmetry": 0.08, "isotope": "2H", "quadrupole_coupling_size_MHz": 0.196, "highest_NQR_line_MHz": 0.151}, "H8": {"Vzz_1e21_V_per_m2": 3.6, "asymmetry": 0.14, "isotope": "2H", "quadrupole_coupling_size_MHz": 0.249, "highest_NQR_line_MHz": 0.196}, "H9": {"Vzz_1e21_V_per_m2": 2.86, "asymmetry": 0.06, "isotope": "2H", "quadrupole_coupling_size_MHz": 0.198, "highest_NQR_line_MHz": 0.151}, "O": {"Vzz_1e21_V_per_m2": 14.7, "asymmetry": 0.61, "isotope": "17O", "quadrupole_coupling_size_MHz": 9.09, "highest_NQR_line_MHz": 2.56}, "N": {"Vzz_1e21_V_per_m2": -7.71, "asymmetry": 0.29, "isotope": "14N", "quadrupole_coupling_size_MHz": 3.81, "highest_NQR_line_MHz": 3.13}, "I": {"Vzz_1e21_V_per_m2": 106, "asymmetry": 0.05, "isotope": "127I", "quadrupole_coupling_size_MHz": 1766, "highest_NQR_line_MHz": 530}, "Cl1": {"Vzz_1e21_V_per_m2": 35.7, "asymmetry": 0.16, "Vzz_axis": "towards a neighbouring C", "isotope": "35Cl", "quadrupole_coupling_size_MHz": 70.6, "highest_NQR_line_MHz": 35.5}, "Cl2": {"Vzz_1e21_V_per_m2": 36.8, "asymmetry": 0.13, "Vzz_axis": "towards a neighbouring C", "isotope": "35Cl", "quadrupole_coupling_size_MHz": 72.7, "highest_NQR_line_MHz": 36.4}, "Cl3": {"Vzz_1e21_V_per_m2": 36.1, "asymmetry": 0.18, "Vzz_axis": "towards a neighbouring C", "isotope": "35Cl", "quadrupole_coupling_size_MHz": 71.3, "highest_NQR_line_MHz": 35.8}}}, "structure": {"cell": {"a": 6.952, "b": 9.24, "c": 11.354, "alpha": 84.3, "beta": 79.21, "gamma": 77.04}, "sites": [["C", "2i", 0.045, 0.0975, 0.23], ["C", "2i", 0.0581, 0.7545, 0.944], ["C", "2i", 0.0672, 0.2114, 0.1414], ["C", "2i", 0.1015, 0.9842, 0.7694], ["C", "2i", 0.1414, 0.582, 0.5995], ["C", "2i", 0.145, 0.6579, 0.487], ["C", "2i", 0.2043, 0.8359, 0.9415], ["C", "2i", 0.2253, 0.9517, 0.8554], ["C", "2i", 0.2386, 0.4342, 0.6083], ["C", "2i", 0.248, 0.585, 0.3848], ["C", "2i", 0.3429, 0.3585, 0.5074], ["C", "2i", 0.3456, 0.4376, 0.3957], ["H", "2i", 0.0265, 0.1596, 0.4491], ["H", "2i", 0.0417, 0.6643, 0.0113], ["H", "2i", 0.0646, 0.6366, 0.6803], ["H", "2i", 0.1184, 0.0734, 0.7013], ["H", "2i", 0.1826, 0.2741, 0.139], ["H", "2i", 0.1772, 0.9641, 0.3587], ["H", "2i", 0.2497, 0.6431, 0.2971], ["H", "2i", 0.2944, 0.1011, 0.2989], ["H", "2i", 0.3382, 1.0162, 0.8545], ["O", "2i", 0.0512, 0.8009, 0.4725], ["N", "2i", 0.1604, 0.0706, 0.3225], ["I", "2i", 0.4032, 0.776, 0.0651], ["Cl", "2i", 0.2246, 0.3441, 0.7494], ["Cl", "2i", 0.462, 0.1746, 0.5196], ["Cl", "2i", 0.4717, 0.3511, 0.267]], "relaxed_in": "r²SCAN+rVV10", "starting_structure": "a measured one from the Crystallography Open Database"}, "ground_state": {"method": "r²SCAN+rVV10", "program": "dft", "energy_above_hull_meV_per_atom": 273, "magnetic_order": "none"}, "notes_on_the_results": {"notes": ["By Löwdin's projections, Cl1's p orbital along the axis of Vzz holds 1.27 electrons, and the two across it 1.93 each on average; Cl2's p orbital along the axis of Vzz holds 1.26 electrons, and the two across it 1.94 each on average; Cl3's p orbital along the axis of Vzz holds 1.25 electrons, and the two across it 1.93 each on average. These counts move charge from anions to cations, so they compare only between sites with like neighbours, and to about 0.03 electron. In our tests such counts followed large changes of a gradient, but not always those of about 10%.", "Where the asymmetry is near 1, Vzz's sign and axis say little."]}, "run_times": {"this_property": ["r²SCAN+rVV10 single point with electric field gradients (54 atoms, 72 k-points): 29 s on 16 vCPUs (AMD EPYC).", "r²SCAN+rVV10 single point (54 atoms, 72 k-points): 53 s on 16 vCPUs (Intel Xeon).", "Together these used 22 vCPU-minutes."]}}